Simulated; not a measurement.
{"formula": "KGd2CuS4", "space_group": "Cmcm", "property": "altermagnetism and spin splitting", "method": {"name": "r²SCAN", "program": "dft", "known_error": "Its classing of a given order agreed with a second analysis for all 137 antiferromagnets in our tests, so it is as sure as the calculated order and structure."}, "notes": ["The remaining notes are on the crystal's structure and ground state.", "The gap in r²SCAN is typically 20 to 30% too narrow, by our tests.", "r²SCAN can choose the wrong magnetic order, or give one to a crystal that really has none."], "values": {"is_altermagnet": false, "largest_spin_moment_within_a_sphere_μB": 6.95, "best_other_order_less_best_altermagnet_meV_per_magnetic_atom": -3.3}, "structure": {"cell": {"a": 3.986, "b": 13.591, "c": 13.768}, "sites": [["K", "4c", 0, 0.1078, 0.25], ["Gd", "8f", 0, 0.3655, 0.0623], ["Cu", "4c", 0, 0.8366, 0.25], ["S", "4a", 0, 0, 0], ["S", "4c", 0, 0.4293, 0.25], ["S", "8f", 0, 0.263, 0.6127]], "relaxed_in": "r²SCAN", "starting_structure": "a calculated one from the Materials Project"}, "ground_state": {"method": "r²SCAN", "program": "dft", "energy_above_hull_meV_per_atom": 0, "magnetic_order": "antiferromagnetic"}, "notes_on_the_results": {"notes": ["In the calculated order, spins are parallel out to 3.99 Å, and opposed in all of the Gd–Gd pairs at 4.04 Å and in all at 4.10 Å. The real crystal's pattern can be another.", "It isn't an altermagnet, since an inversion takes one spin's atoms to the other's, which makes the two spins' bands the same at every k-point. Of the orders that were searched, the best altermagnet lies 3.3 meV per Gd higher. That compares the best order of each sort on the structure and k-points of the search's rougher runs, and so leaves out what each gains by relaxing."]}}